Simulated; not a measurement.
{"step": "cyclo[CCHCHCHCH]* + O* → cyclo[CCCHCHCH]* + OH*", "face": "Mo(110)", "about": "Part of a network of reactions for the thermal atomic layer deposition of Mo on itself. The slab was cut from the crystal at rev-vdW-DF2's lattice (a = 3.149 Å), and is 6.7 Å thick, with its lowest 50% of atoms held. In rev-vdW-DF2's tests of this slab with Cl, CO and an adatom, a finer k-mesh than the energies' moved an energy of adsorption by up to 0.03 eV (1.5%), a wider cell (where the site was the same) by 0.02 eV (0.8%), and more held layers by 0.02 eV (0.9%), where the percentages are of those energies' mean size. ", "method": "Plane-wave PAW DFT in our DFT code. rev-vdW-DF2 made the structures and vibrations, from starts that learned potentials proposed, and r²SCAN+rVV10, optB88-vdW and RPBE are single points on those structures. optB88-vdW is close kin to rev-vdW-DF2, so their agreement shows little, and RPBE has no dispersion, so it binds large fragments too weakly. A star marks what is adsorbed. Each fragment is alone in its cell on a clean face, where a film that grows is crowded and rough. Energies are electronic, with no zero-point energy unless they say so. The slab is Mo64, with its lowest 32 atoms held, in a cell of 1.12 nm² by 22.5 Å, with a dipole correction. Its k-mesh is 2×2 shifted for structures and 3×3 for energies, which are extrapolated from a Gaussian smearing of 0.2 eV. Each energy had a search for lower electronic states. rev-vdW-DF2's also tested for a magnet, and the other methods have spin only where it found one. Wavenumbers are with the slab held still, so by the reduced mass the stretch of a bond to one of its atoms is too low, by up to about half where that atom is much the lighter. Reactants and products are each at their lowest found, and apart, from runs that aren't among those timed here. Atoms count as bonded within 1.22 times the sum of their covalent radii plus 0.1 Å, and hollows of different stacking aren't told apart.", "search": "The learned potential PET-MAD began 18 scans and 40 guesses with the bonds half made, and refined the lowest, which it also tried at 24 other places. Another learned potential climbed from 32 copies of the lowest tops. DFT tried 2 of the lowest paths, and a lower one may exist. Moves between sites and conformers are taken to be faster than the step. One calculator jumped between all these structures, which is the likely cause of any warning on its trajectory's energy.", "known_errors": ["Against 15 barriers of small molecules on Ru, Rh, Ir and NiAl, derived from measurements (three are those of functionals that match molecular beams, one of them RPBE), the mean absolute error was 0.41 eV (46% of the mean size) in rev-vdW-DF2, 0.50 (55%) in r²SCAN+rVV10, 0.35 (39%) in optB88-vdW and 0.16 (18%) in RPBE. On average rev-vdW-DF2 put the 7 from the gas 0.56 eV (77%) too low, the 5 splittings on the surface 0.29 eV (31%) too low and the 3 recombinations 0.28 eV (22%) too high. In rev-vdW-DF2, 29 differences between them of over 0.2 eV (0.87 on average) were 58% off, and 86% had the right sign. So rev-vdW-DF2 missed our pass mark (0.2 eV and 25%, with differences under 50% off and 85% right in sign). RPBE met it. Trends between faces are barely tested. No measured case had a halogen, a precursor or a large ligand, or was on Mo or a silicide.", "A random 162 steps were searched again on PET-MAD alone, about three times as hard and from another seed. In rev-vdW-DF2 its top was over 0.1 eV lower (about 14% of a typical barrier) in 24, and that much higher in 11. Only 10 of the lower ones were converged saddles that lead to the products, and those were at most 0.5 eV lower.", "As a test of the program alone, VASP made r²SCAN+rVV10 single points on the same structures for 1099 steps of smaller fragments without spin. Its barriers differed from our DFT code's by a mean 0.004 eV (0.6% of their mean size), and by at most 0.03."], "outcome": "The top is a saddle that was converged on DFT's forces, with a negative curvature along its mode. DFT relaxations from its two sides gave the structures before and after it. Those could stop at 0.05 eV/Å, so either may be a shelf and no true minimum.", "top_above_the_reactants_eV": {"rev-vdW-DF2": 1.18, "r²SCAN+rVV10": 1.21, "optB88-vdW": 1.26, "RPBE": 1.22, "range": "0.08 eV, 7% of their mean size (0.08 eV without RPBE)"}, "reaction_energy_eV": {"rev-vdW-DF2": 0.57, "r²SCAN+rVV10": 0.56, "optB88-vdW": 0.61, "RPBE": 0.6, "range": "0.05 eV, 9% of their mean size (0.05 eV without RPBE)", "signs": "agree"}, "rates": {"about": "By transition-state theory, at kT/h over the highest in free energy of the top and the two sides, with no tunnelling, diffusion or count of equivalent paths. Where two fragments meet, a constant is per site, and is to be multiplied by both coverages. The adsorbate's atoms vibrate harmonically on a rigid slab, with imaginary modes and those under 50 cm⁻¹ raised to that, which understates the entropy of what is loosely bound.", "°C": [200, 300, 400], "forward": {"rev-vdW-DF2_zero_point_change_to_the_top_eV": -0.12, "rev-vdW-DF2_prefactor_over_the_top_at_300_°C_per_s": "6.8e+12", "log10_rate_constant_per_s": {"rev-vdW-DF2": [1.5, 3.5, 4.9], "r²SCAN+rVV10": [1.1, 3.2, 4.7], "optB88-vdW": [0.7, 2.9, 4.4], "RPBE": [1.0, 3.2, 4.6], "range": [0.8, 0.6, 0.5], "range_without_RPBE": [0.8, 0.6, 0.5]}}, "backward": {"rev-vdW-DF2_zero_point_change_to_the_top_eV": -0.14, "rev-vdW-DF2_prefactor_over_the_top_at_300_°C_per_s": "4.7e+12", "log10_rate_constant_per_s": {"rev-vdW-DF2": [7.6, 8.5, 9.2], "r²SCAN+rVV10": [7.1, 8.1, 8.8], "optB88-vdW": [7.3, 8.2, 8.9], "RPBE": [7.5, 8.4, 9.1], "range": [0.5, 0.4, 0.4], "range_without_RPBE": [0.5, 0.4, 0.4]}}}, "in_rev-vdW-DF2": {"apart": {"cyclo[CCHCHCHCH]*": "C to 2 Mo (×3); C to 1 Mo (×2)", "O*": "O to 3 Mo", "cyclo[CCCHCHCH]*": "C to 3 Mo (×2); C to 1 Mo (×3)", "OH*": "O to 3 Mo"}, "along_the_path": {"before": {"eV_against_the_top_on_the_structures_mesh": -1.03, "parting_C2–H3_Å": 1.1, "forming_H3–O10_Å": 2.42, "bonded": "C to 2 Mo (×3); C to 1 Mo (×2); H to 1 Mo; O to 3 Mo"}, "top": {"eV_against_the_top_on_the_structures_mesh": 0.0, "parting_C2–H3_Å": 1.54, "forming_H3–O10_Å": 1.21, "bonded": "C to 3 Mo; C to 2 Mo (×2); H to 1 Mo; C to 1 Mo (×2); O to 3 Mo"}, "after": {"eV_against_the_top_on_the_structures_mesh": -0.49, "parting_C2–H3_Å": 3.06, "forming_H3–O10_Å": 0.97, "bonded": "C to 3 Mo (×2); C to 1 Mo (×3); O to 3 Mo"}}, "at_the_top": {"bonds_to_the_slab_Å": {"C1–Mo(s)": [2.15, 2.31, 2.52], "C2–Mo(s)": [2.23, 2.24], "H3–Mo(s)": [2.02], "C4–Mo(s)": [2.32], "C6–Mo(s)": [2.39], "C8–Mo(s)": [2.41, 2.58], "O10–Mo(s)": [2.11, 2.12, 2.25]}, "own_bonds_Å": {"C1–C2": 1.48, "C2–C4": 1.45, "C4–C6": 1.43, "C1–C8": 1.44, "C6–C8": 1.43, "H3–O10": 1.21}, "bader_charge_e": -1.98, "bader_charges_e": {"C1": -0.51, "C2": -0.49, "C4": -0.15, "C6": -0.12, "C8": -0.2, "O10": -1.12}, "work_function_eV": {"clean": 4.84, "with_it": 4.36}, "d_band_centre_of_the_bonded_atoms_when_clean_eV": -0.21, "largest_move_of_a_slab_atom_Å": 0.34, "wavenumbers_cm-1": "1379i 131 159 200 290 309 337 366 399 465 557 615 772 795 806 827 854 955 1020 1034 1048 1104 1152 1258 1330 1345 1445 2982 3099 3127", "structure_Å": "C1 0.00 0.00 1.66; C2 -0.87 1.20 1.80; H3 -2.39 0.97 1.84; C4 -0.08 2.23 2.45; H5 -0.46 3.20 2.78; C6 1.23 1.73 2.67; H7 2.05 2.26 3.15; C8 1.27 0.37 2.23; H9 2.14 -0.29 2.41; O10 -3.49 0.75 1.40; Mo(s) 1.69 -0.89 0.02; Mo(s) 0.74 1.74 0.33; Mo(s) -1.03 -1.00 0.06; Mo(s) -2.06 1.79 0.02; Mo(s) -3.73 -0.88 0.08; Mo(s) -4.80 1.74 0.06"}}, "run_times": ["a search for a fragment's poses with the learned potential PET-MAD (73 atoms): 288 s on 16 vCPUs (AMD EPYC).", "a search for a step's saddles with the learned potential PET-MAD (74 atoms): 591 s on 16 vCPUs (AMD EPYC).", "rev-vdW-DF2 search for a saddle and its ends in our DFT code, with the learned potential PET-MAD choosing the steps (74 atoms): 909 s on 16 vCPUs (AMD EPYC).", "rev-vdW-DF2 relaxation of a slab in our DFT code (64 atoms): 29 s on 16 vCPUs (AMD EPYC).", "rev-vdW-DF2 single point on a slab in our DFT code, with a search for lower electronic states, 3 runs (64 to 74 atoms): 19 to 370 s each on 16 vCPUs (AMD EPYC).", "r²SCAN+rVV10 single point on a slab in our DFT code, with a search for lower electronic states, 2 runs (64 to 74 atoms): 123 to 299 s each on 16 vCPUs (AMD EPYC).", "optB88-vdW single point on a slab in our DFT code, with a search for lower electronic states, 2 runs (64 to 74 atoms): 37 to 56 s each on 16 vCPUs (AMD EPYC).", "RPBE single point on a slab in our DFT code, with a search for lower electronic states, 2 runs (64 to 74 atoms): 32 to 53 s each on 16 vCPUs (AMD EPYC).", "searches for saddles and their ends with a learned potential, and not DFT (74 atoms): 10 s on one shared H100.", "rev-vdW-DF2 force constants of an adsorbate by finite differences in our DFT code, 2 runs (74 atoms): 477 to 531 s each on 16 vCPUs (AMD EPYC)."]}